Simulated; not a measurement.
{"fragment": "MoOCl2", "formula": "MoOCl2", "covered_by": "Si*, 24 in the cell, or 17.7 a nm²", "face": "Mo₃Si(110)", "about": "Part of a network of reactions for the thermal atomic layer deposition of Mo3Si on itself. The slab was cut from the crystal at rev-vdW-DF2's lattice (a = 4.891 Å), and is 6.7 Å thick, with its lowest 44% of atoms held and Si outermost. In rev-vdW-DF2 it had the lowest surface energy of 15 endings of 5 low-index faces that aren't polar, each in its smallest cell, at chemical potentials midway between those of the film's equilibria with its two neighbouring solids. In rev-vdW-DF2's tests of this slab with Cl, CO and an adatom, a finer k-mesh than the energies' moved an energy of adsorption by up to 0.008 eV (0.5%), a wider cell (where the site was the same) by 0.005 eV (0.3%), and more held layers by 0.05 eV (3.1%), where the percentages are of those energies' mean size.", "method": "Plane-wave PAW DFT in our DFT code. rev-vdW-DF2 made the structures and vibrations, from starts that learned potentials proposed, and r²SCAN+rVV10, optB88-vdW and RPBE are single points on those structures. optB88-vdW is close kin to rev-vdW-DF2, so their agreement shows little. RPBE has no dispersion, so it binds large fragments too weakly, to the slab and to each other. A star marks what is adsorbed. Energies are electronic, with no zero-point energy unless they say so. PET-MAD ran with D3 dispersion. The slab is Mo48Si24, with its lowest 32 atoms held, in a cell of 1.35 nm² by 25 Å, with a dipole correction. Its k-mesh is 2×2 shifted for structures and 3×3 shifted for energies, which are extrapolated from a Gaussian smearing of 0.2 eV. Each energy had a search for lower electronic states. rev-vdW-DF2's also tested for a magnet, and the other methods have spin only where it found one. In a bond or a structure the slab's atoms are marked (s) and the layer's (l), and z is from the slab's highest atom under the layer alone. Atoms count as bonded within 1.22 times the sum of their covalent radii plus 0.1 Å, and hollows of different stacking aren't told apart. Wavenumbers are with the slab held still, so by the reduced mass the stretch of a bond to one of its atoms is too low, by up to about half where that atom is much the lighter. The layer is held still too, so the stretch of a heavy atom's bond to one of its light atoms can be several times too low. The layer serves as the surface. Its atoms stay near their places in the lowest arrangement found in which all touch the slab, and none of the slab's moves by over about 1.8 Å. Each energy is taken against that layer alone. Whatever the equation names is added to the whole layer. Whether such a layer would form, or last at a process's temperature, isn't tested here.", "the_layer_alone_in_rev-vdW-DF2": {"copies_by_their_bonds": {"Si to 1 Si": 7, "Si to 3 Mo and 2 Si": 5, "Si to 2 Mo and 2 Si": 4, "Si to 1 Mo": 3, "Si to 2 Mo and 1 Si": 2, "Si to 3 Mo and 1 Si": 2, "Si to 3 Mo and 3 Si": 1}, "contacts_of_bonding_length_between_copies": {"Si–Si": 40}}, "known_errors": ["Against 9 binding energies of H, O and small molecules on Ru, Rh and Ir, derived from measurements, the mean absolute error was 0.33 eV (29% of the mean size) in rev-vdW-DF2, 0.49 (43%) in r²SCAN+rVV10, 0.33 (29%) in optB88-vdW and 0.29 (25%) in RPBE. In rev-vdW-DF2, all of them were too strong. RPBE's error is mostly that of NH₃ and two alkanes, which it binds too weakly or not at all. In rev-vdW-DF2, 7 differences between them of over 0.2 eV (0.61 on average) were 25% off, and 100% had the right sign. So rev-vdW-DF2 missed our pass mark (0.2 eV and 25%, with differences under 50% off and 85% right in sign). Trends between faces are barely tested. No measured case had a halogen, a precursor or a large ligand, or was on Mo or a compound.", "In all 26 whole reactions that were checked against tabulated enthalpies (of metal halides, carbonyls and RuO₄), all four methods put the way from the gaseous precursor to the film too far uphill, by a mean 1.6 to 1.9 eV a molecule (47% to 57% of the mean size). Their spread doesn't show this error, and how it's shared among the steps is unknown.", "That check is of clean faces. Among spectators only two values were checked, water's binding among O on Ru and CO's barrier to burning among O on Rh (with 0.44 of a layer, against the measured 0.5), and the mean absolute error was 0.18 eV (20% of the mean size) in rev-vdW-DF2, 0.33 (37%) in r²SCAN+rVV10, 0.18 (21%) in optB88-vdW and 0.27 (30%) in RPBE. These are too few for a pass.", "A lower arrangement may exist. A fragment that is no step's reactant has seldom had such a start.", "Of 161 random states and tops on covered faces, a search twice as long from another seed found one lower by over 0.1 eV for 29 (18%), by 1.12 eV at most, and only a higher one for 25. It found one for 1 of the 2 that had none.", "In 14 random cases with no spin in the narrower cells, VASP's r²SCAN+rVV10 gave the saddles' heights over their two ends within 0.008 eV of this program's on average (1.0% of their mean size), and 0.04 eV at worst."], "search": "The learned potential PET-MAD relaxed 112 starts, and then 64 changes to the lowest. Another learned potential relaxed the lowest again, with more starts. DFT relaxed 5 of the proposed structures.", "reaction": "MoOCl2(g) → MoOCl2*", "its_energy_eV": {"covered": {"rev-vdW-DF2": -3.44, "r²SCAN+rVV10": -3.57, "optB88-vdW": -3.41, "RPBE": -1.96, "range": "1.61 eV, 52% of their mean size (0.16 eV without RPBE)", "signs": "agree"}, "clean": {"rev-vdW-DF2": -3.87, "r²SCAN+rVV10": -3.78, "optB88-vdW": -3.79, "RPBE": -2.23}}, "rise_from_the_clean_face_eV": {"rev-vdW-DF2": 0.43, "r²SCAN+rVV10": 0.21, "optB88-vdW": 0.38, "RPBE": 0.28, "range": "0.22 eV, 68% of their mean size (0.22 eV without RPBE)", "signs": "agree"}, "in_rev-vdW-DF2": {"bonded": "Mo to 4 Si; Cl to 1 Si; O to 1 Si", "bonded_on_the_clean_face": "Mo to 3 Mo and 2 Si; Cl to 1 Mo; O to 1 Mo and 1 Si", "bonds_to_the_slab_Å": {"Mo1–Si(l)": [2.44, 2.54, 2.58, 2.64], "Cl2–Si(l)": [2.34], "O4–Si(l)": [1.64]}, "own_bonds_Å": {"Mo1–Cl2": 2.54, "Mo1–Cl3": 2.35, "Mo1–O4": 1.98}, "bader_charge_e": -1.46, "bader_charges_e": {"Mo1": 1.03, "Cl2": -0.61, "Cl3": -0.52, "O4": -1.36}, "work_function_eV": {"the_layer_alone": 4.65, "with_it": 5.09}, "structure_Å": "Mo1 0.00 0.00 3.52; Cl2 -1.10 2.08 4.49; Cl3 -1.08 -1.13 5.27; O4 1.40 -1.40 3.47; Si(l) 1.67 1.62 2.50; Si(l) 0.48 0.06 0.93; Si(l) -1.45 -1.17 1.95; Si(l) -2.04 1.22 2.53; Si(l) 2.35 -2.28 2.46"}, "doubts": ["Some of these results are doubtful; see the notes after them."], "notes_on_the_results": {"doubts": ["In rev-vdW-DF2 1 of 5 starts of MoOCl2* on the clean face didn't stay as they were. The lowest of those became MoOCl* + Cl*, 0.04 eV above the given state, which may be short-lived."]}, "run_times": ["a search for a fragment's layers with the learned potential PET-MAD (104 atoms): 2,033 s on 16 vCPUs (AMD EPYC).", "anneals by molecular dynamics, and relaxations with a learned potential, and not DFT (96 atoms): 96 s on one shared H100.", "relaxations with a learned potential, and not DFT, 2 runs (96 to 100 atoms): 3 to 24 s each on one shared H100.", "rev-vdW-DF2 relaxation of a slab in our DFT code, 10 runs (96 to 100 atoms): 106 to 583 s each on 16 vCPUs (AMD EPYC, Intel Xeon).", "rev-vdW-DF2 single point on a slab in our DFT code, with a search for lower electronic states, 4 runs (96 to 100 atoms): 51 to 782 s each on 16 vCPUs (AMD EPYC, Intel Xeon).", "a search for a fragment's poses with the learned potential PET-MAD (100 atoms): 719 s on 16 vCPUs (Intel Xeon).", "r²SCAN+rVV10 single point on a slab in our DFT code, with a search for lower electronic states, 2 runs (96 to 100 atoms): 187 to 280 s each on 16 vCPUs (AMD EPYC).", "optB88-vdW single point on a slab in our DFT code, with a search for lower electronic states, 2 runs (96 to 100 atoms): 88 to 212 s each on 16 vCPUs (AMD EPYC, Intel Xeon).", "RPBE single point on a slab in our DFT code, with a search for lower electronic states, 2 runs (96 to 100 atoms): 60 to 63 s each on 16 vCPUs (AMD EPYC, Intel Xeon).", "rev-vdW-DF2 force constants of an adsorbate by finite differences in our DFT code (100 atoms): 733 s on 16 vCPUs (AMD EPYC)."]}